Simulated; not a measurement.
{"formula": "Ba2SnTe2Se2", "space_group": "P2_1/m", "property": "band gap under pressure", "method": {"name": "r²SCAN+rVV10, from cells of slightly less and more volume with the shape and atoms relaxed, at 0 K", "program": "dft", "known_error": "In our tests of r²SCAN on nine mostly stiff crystals without moments, the gap's dE/d ln V was on average 1.0 eV from the measured one and its dE/dP 7 meV per GPa, though a soft crystal's error per GPa can be many times that."}, "notes": ["The slopes leave out spin–orbit coupling, which can change them.", "The remaining notes are on the crystal's structure and ground state.", "Without spin–orbit coupling, a narrow gap in r²SCAN+rVV10 of a compound of Sb, Te, Hg or Tl can be too wide as well as too narrow.", "With spin–orbit coupling a gap in r²SCAN+rVV10 is usually too narrow, so it needn't be nearer the real one than the gap without."], "structure": {"cell": {"a": 7.681, "b": 7.309, "c": 9.209, "beta": 107.44}, "sites": [["Ba", "2e", 0.2125, 0.25, 0.0498], ["Ba", "2e", 0.226, 0.25, 0.5604], ["Sn", "2e", 0.7702, 0.25, 0.6898], ["Te", "2e", 0.5894, 0.25, 0.3868], ["Te", "2e", 0.6021, 0.25, 0.9112], ["Se", "4f", 0.0012, 0.0105, 0.2528]], "relaxed_in": "r²SCAN+rVV10", "starting_structure": "a guess, made by putting other elements into another crystal's structure, and relaxing or resizing it with learned potentials"}, "values": {"gap_slope_with_pressure_meV_per_GPa": -128, "gap_slope_with_log_volume_eV": 3.68, "least_direct_gap_slope_with_log_volume_eV": 1.46, "hydrostatic_bulk_modulus_GPa": 28.7}, "ground_state": {"method": "r²SCAN+rVV10", "program": "dft", "energy_above_hull_meV_per_atom": 0, "band_gap_eV": 1.03, "band_gap_with_spin_orbit_eV": 0.93, "magnetic_order": "none"}, "notes_on_the_results": {"notes": ["With 2% less and more volume (steps of 0.02 in ln V), and the shape and atoms relaxed, the pressure changes by +0.60 and −0.55 GPa, which is a bulk modulus of 28.7 GPa. Each 1% of volume changes a by 0.34%, b by 0.34% and c by 0.33%, and the angles too.", "The r²SCAN+rVV10 gap changes by −76 meV when squeezed and by +71 meV when stretched, so dE/d ln V is 3.68 eV and dE/dP is −128.0 meV per GPa.", "The least direct gap changes by −31 meV when squeezed and by +27 meV when stretched, so its dE/d ln V is 1.46 eV and its dE/dP is −50.9 meV per GPa."]}, "run_times": {"this_property": ["r²SCAN+rVV10 relaxation in a fixed cell, 9 runs (14 atoms, 90 k-points): from 21 s to 35 s (both of those: 4 steps) on 16 vCPUs (AMD EPYC), summing to 4.4 min.", "r²SCAN+rVV10 single point with band energies, 3 runs (14 atoms, bands at 33 k-points): from 9 s (24 k-points) to 11 s (3×3×3 k-mesh) on 16 vCPUs (AMD EPYC), summing to 30 s.", "Together these used 79 vCPU-minutes."]}}